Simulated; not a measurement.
{"formula": "Ca12PtZn6", "space_group": "Im-3", "property": "plasma frequency and Fermi velocity", "method": {"name": "r²SCAN", "program": "The DFT code and BoltzTraP2 26.3.1", "known_error": "In our tests on 28 metals, its plasma frequencies missed the measured ones by 13% in the median and were mostly too high, most of all in the magnets Fe and FeSn, at 1.7 and 2.6 times the measured."}, "notes": ["BoltzTraP2 interpolated the bands from 433 irreducible k-points. The sums over the Fermi surface are at 300 K, without spin–orbit coupling. The plasma frequency is Drude's, unscreened. All electrons are taken to have one mean free path λ, which isn't calculated. Correlations that make electrons heavier are left out."], "values": {"plasma_frequency_eV": 2.36, "rms_fermi_velocity_1e5_m_per_s": 2.69, "resistivity_times_mean_free_path_1e-16_ohm_m2": 26.3}, "structure": {"cell": {"a": 10.306}, "sites": [["Ca", "24g", 0, 0.1813, 0.2867], ["Pt", "2a", 0, 0, 0], ["Zn", "12e", 0.1228, 0, 0.5]], "relaxed_in": "r²SCAN", "starting_structure": "a calculated one from the Alexandria database"}, "ground_state": {"method": "r²SCAN", "program": "dft", "energy_above_hull_meV_per_atom": 104, "magnetic_order": "none"}, "notes_on_the_results": {"notes": ["On their own k-mesh, these sums have 0.85 states per eV and atom at the Fermi level."]}, "run_times": {"this_property": ["r²SCAN single point with band energies, 9 runs (19 atoms, 5×5×5 k-mesh): from 13 s (bands at 18 k-points) to 79 s (bands at 433 k-points) on 16 vCPUs, summing to 6.3 min.", "BoltzTraP2, band interpolation and Boltzmann transport, 5 runs (19 atoms): from 3 s (12 bands, 76 irreducible k-points) to 6 s (13 bands, 433 irreducible k-points) on 4 vCPUs (AMD EPYC), summing to 20 s.", "Together these used 1.7 vCPU-hours."]}}